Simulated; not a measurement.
{"formula": "BaSrNiGa", "space_group": "R3m", "property": "optical response and colour of a metal", "method": {"name": "r²SCAN+rVV10", "program": "dft", "known_error": "In our tests on 21 metals, its reflectance near 633 nm missed the measured one by 4 percentage points in the median, but by 19 to 28 in copper, TiN and AuAl₂, and in an earlier test by 38 in VN."}, "notes": ["The spectrum is that of independent particles, without local fields or spin–orbit coupling. The free electrons' damping isn't calculated, but taken as 0.1 eV. The transitions between bands are smeared by 0.1 eV, and their lifetimes, which would smooth peaks and dips, are left out.", "A reflectance is a flat surface's at normal incidence, and the colour is that of its mirror reflection in daylight. They and ε are means over polarisations. The film is free-standing and has that mean ε, and the sunlight is AM1.5G. The sphere is far smaller than the wavelength, and a value for a range is a mean over photon energy.", "Local fields would change ε most for light polarised perpendicular to its layers.", "The lowest plasmon is taken as the first energy at which ε₁ rises through zero with an ε₂ under 2, or under 5 if that zero is sharp. The strongest peak of energy loss can lie far higher."], "structure": {"cell": {"a": 4.269, "c": 25.416}, "sites": [["Ba", "3a", 0, 0, 0], ["Sr", "3a", 0, 0, 0.1679], ["Ni", "3a", 0, 0, 0.4198], ["Ga", "3a", 0, 0, 0.7541]], "relaxed_in": "r²SCAN+rVV10", "starting_structure": "a calculated one from the Alexandria database"}, "values": {"unscreened_plasma_energy_of_free_electrons_eV": 3.03, "least_unscreened_plasma_energy_over_polarisations_eV": 1.62, "polarisation_of_plasmon_and_onset": "across c", "lowest_plasmon_eV": 4.84, "interband_onset_eV": null, "width_of_clear_window_above_plasmon_eV": 0.0, "reflectance_percent": {"450 nm": 51, "550 nm": 56, "633 nm": 61, "650 nm": 61}, "permittivity_at_633_nm": {"ε1": -8.1, "ε2": 9.8}, "interband_ε2": {"0.5 eV": 59, "0.75 eV": 28, "1 eV": 36, "1.25 eV": 21, "1.5 eV": 14, "2 eV": 9.0, "3 eV": 4.8, "5 eV": 2.4}, "plasmonic_quality_−ε1/ε2_at_633_nm": 0.82, "colour_CIELAB": {"L*": 80, "a*": 2, "b*": 6, "C*": 7}, "sunlight_absorbed_by_an_opaque_piece_percent": 40, "daylight_through_a_10_nm_film_percent": 47, "width_of_hyperbolic_range_eV": 0.0, "absorption_of_a_small_sphere_in_water_um2_per_um3": {"400 to 700 nm": 37, "700 to 1350 nm": 7.6}, "mean_interband_ε2_from_800_to_2500_nm": 29}, "ground_state": {"method": "r²SCAN+rVV10", "program": "dft", "energy_above_hull_meV_per_atom": 61, "magnetic_order": "none"}, "notes_on_the_results": {"notes": ["The free electrons' plasma energy is 3.03 eV (3.5 across c and 1.6 along c). The plasmon is given for light polarised across c, where the crystal conducts best. With the transitions between bands, the lowest plasmon lies at 4.84 eV, where that polarisation's ε₁ rises through zero and ε₂, with the free electrons' part, is 1.9. By axis, the lowest plasmons are: 4.84 eV across c and 3.14 eV (a zero at 0.16 eV is too damped) along c.", "Up to 8 eV, the mean ε₂ of the transitions between bands has local peaks of 3.2 at 4.6 eV and 3.0 at 6.6 eV. For light polarised across c, the ε₂ of the transitions between bands is already over 1 at 0.3 eV, the lowest energy that is looked at, so no onset is given. It is over 1 at the plasmon, so no clear window, in which it would stay under 1, opens there.", "At 633 nm, by axis, ε is −12 + 10i across c and −0.38 + 8.8i along c. Depending on the polarisation, it reflects 72% across c and 41% along c, a contrast of 31 points.", "Between 0.5 and 5 eV, a small sphere of it in water absorbs with its most prominent peak at 3.76 eV, where its cross-section for each volume is 129 μm² per μm³ and ε is −3.1 + 2.3i for the polarisation that absorbs most. The sphere's plasmon needs ε₁ near −3.5 and a small ε₂.", "From 3.14 eV to 3.98 eV, ε₁ is negative for one polarisation and positive for another, and that is the widest of several such stretches. But to count as hyperbolic it has to be larger in size than ε₂ in both, and no such range is 0.05 eV wide. Within that stretch it comes nearest at 3.32 eV, where ε is −2.2 + 4.4i across c and 1.5 + 4.2i along c."]}, "run_times": {"this_property": ["r²SCAN+rVV10 single point with independent-particle optics (4 atoms, 500 k-points, 78 bands, k·p interpolation between the k-points): 62 s on 4 vCPUs (AMD EPYC)."]}}